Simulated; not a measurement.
{"formula": "MoN2", "space_group": "P6_3/mmc", "property": "point defect", "of": {"defect": "Mo vacancy"}, "method": {"name": "HSE06 supercell at one k-point, with the atoms held where r²SCAN left them after a search in PBEsol, and corrected for its size", "program": "VASP 6.6.1, with our DFT code for the band gap and the permittivities, our DFT code for the step to the valence-band top, our DFT code for the search for higher spins, and pydefect 0.10.1 for the correction", "known_error": "This sort of defect wasn't checked systematically, but donors' levels deeper than 0.1 eV were 0.3 eV from measured ones on average, and anion vacancies' 0.5 eV. Any check of this hybrid's levels against measurement, here or in the notes, used r²SCAN's step from the supercell's highest filled level to the valence-band top. None was repeated with the hybrid's own step, which is used here. That step is calculated in our DFT code, and is taken to be the same in VASP."}, "notes": ["Charges from +2 to −6 were calculated, in a supercell of 72 atoms whose images lie 9.7 Å apart. There, at one mean-value k-point, away from Γ, VASP relaxed 48 defect structures with PBEsol, and then, with r²SCAN, the best at each charge that the defect held. A relaxation stops, often at its first step in the second functional, once it is predicted to gain under 4 meV more in the first or 8 meV in the second, and that gain is counted. One that runs out of steps may have up to 50 meV left. The size correction (after Kumagai and Oba) uses a static permittivity of 13.0 to 17.4 by axis.", "The remaining notes are on the crystal's structure and ground state.", "The gap in r²SCAN is typically 20 to 30% too narrow, by our tests."], "structure": {"cell": {"a": 2.912, "c": 7.715}, "sites": [["Mo", "2c", "1/3", "2/3", 0.25], ["N", "4e", 0, 0, 0.0893]], "relaxed_in": "r²SCAN", "starting_structure": "a calculated one from the Open Quantum Materials Database"}, "values": {"host_band_gap_eV": 1.58, "stable_charges": [0, -1, -2, -3, -4], "transition_levels": [{"charges": "0/-1", "above_valence_band_eV": 0.36, "below_conduction_band_eV": 1.22}, {"charges": "-1/-2", "above_valence_band_eV": 0.68, "below_conduction_band_eV": 0.9}, {"charges": "-2/-3", "above_valence_band_eV": 1.02, "below_conduction_band_eV": 0.56}, {"charges": "-3/-4", "above_valence_band_eV": 1.36, "below_conduction_band_eV": 0.22}]}, "ground_state": {"method": "r²SCAN", "program": "our DFT code", "energy_above_hull_meV_per_atom": 32, "magnetic_order": "none"}, "notes_on_the_results": {"notes": ["VASP then ran HSE06 on five of the defect's structures and on the perfect cell, with the atoms held. Those are the states that were stable in r²SCAN or might become so, and the hybrid hasn't tested any other charge. The valence-band top is the perfect cell's highest level, moved by HSE06's own step from its k-point to the true top, and the gap of 1.6 eV is HSE06's by our DFT code. The step from the perfect cell's highest filled level to the valence-band top is 0.63 eV, by two HSE06 runs in our DFT code on r²SCAN's structures: the perfect supercell at its one k-point, and the crystal's own cell on a k-mesh. Having only one k-point shifts that level, usually downwards through the exact exchange, and counting the step from it cancels that error.", "A hybrid can put a charge's structures and spins in another order than r²SCAN does, and tends to favour bonds between anions. So any other one that r²SCAN had relaxed was to be repeated too, if by r²SCAN's differences of energy it would come within 0.2 eV of being stable in HSE06, within 0.5 eV at a charge that HSE06 hadn't yet run, or within 0.8 eV where it has more such bonds than r²SCAN's choice. That added one run, at a charge of −2, but that changes none of the stable states.", "As the Fermi level rises through the gap, the defect's charge goes from 0 to −1, then −2, then −3, then −4. (0/−1) lies 0.36 eV above the valence-band top and 1.22 eV below the conduction-band bottom. (−1/−2) lies 0.68 eV above the valence-band top and 0.90 eV below the conduction-band bottom. (−2/−3) lies 1.02 eV above the valence-band top and 0.56 eV below the conduction-band bottom. (−3/−4) lies 1.36 eV above the valence-band top and 0.22 eV below the conduction-band bottom. No positive state was found to be stable in the gap.", "Counting from the valence-band top, the study from r²SCAN's energies, in the same gap, has (0/−1) at 0.54 eV; (−1/−2) at 0.82 eV; (−2/−3) at 1.15 eV; (−3/−4) at 1.46 eV. Not all of that study's levels are settled.", "At a charge of −4, its 6 nearest N (at first 2.09 Å away) move about 0.05 Å outwards. At a charge of −3, with one unpaired electron and 50% of the atoms' spin on four Mo, its 6 nearest N (at first 2.09 Å away) move about 0.1 Å outwards. At a charge of −2, its 6 nearest N (at first 2.09 Å away) move about 0.1 Å outwards. At a charge of −1, with one unpaired electron and 46% of the atoms' spin on three Mo, its 6 nearest N (at first 2.09 Å away) move about 0.1 Å outwards. At a charge of 0, its 6 nearest N (at first 2.09 Å away) move about 0.1 Å outwards.", "Where a closed shell's last filled and first empty orbitals lay close in energy and were at least partly localised, our DFT code relaxed it in r²SCAN both without spin and as a triplet. For the charge of −2, where they lay 0.28 eV apart, the triplet was then relaxed in VASP too, and there it lies 0.02 eV higher than the closed shell. So the spin at −2 is unsure in r²SCAN. Our DFT code then ran HSE06 on both spins, each held at its own structure in r²SCAN. In HSE06 the triplet at −2 is 0.01 eV higher than the closed shell. That is too near for HSE06 to settle the spin. No state with opposed spins and no net moment was sought.", "At the higher charges, the vacancy's holes can bond the anions around it in many ways. So further starting structures brought those anions together, or moved one towards the empty site. The most promising new structures, if any, were also relaxed in r²SCAN, and count where it finds them clearly lower. A still lower one isn't ruled out. That near the conduction-band bottom, and at so high a charge, (−3/−4) may not lie in the gap at all, given the error of the correction for the cell's size."]}, "run_times": {"this_property": ["Our DFT code, r²SCAN single point (6 atoms, 192 k-points): 5 s on 4 vCPUs (AMD EPYC).", "Our DFT code, HSE06 single point (6 atoms, 324 k-points): 10 s on 16 vCPUs (AMD EPYC).", "Our DFT code, r²SCAN single point with band energies (6 atoms, 400 k-points, bands at 4 k-points): 5 s on 4 vCPUs (AMD EPYC).", "Our DFT code, r²SCAN DFPT Γ-point phonons, permittivity and Born charges with their ground state (6 atoms, 484 k-points, further k-points of its own for the field's response): 13 s on 16 vCPUs (AMD EPYC).", "pydefect, finite-size charge corrections, 57 runs: 2 to 4 s each on 4 vCPUs, summing to 2.3 min.", "Our DFT code, r²SCAN relaxation of a supercell's atoms, to compare its spins, 2 runs (71 atoms, 1 k-point): 63 s (2 steps) and 5.0 min (spin-polarised, 4 steps) on 4 vCPUs (Intel Xeon).", "Our DFT code, HSE06 single point of a supercell, to compare its spins, 2 runs (71 atoms, 1 k-point): 4.2 min and 8.0 min (spin-polarised) on 4 vCPUs (Intel Xeon).", "Our DFT code, HSE06 single point of the perfect supercell for the step to the valence-band top (72 atoms, 1 k-point): 14 s on 16 vCPUs (Intel Xeon).", "Our DFT code, HSE06 single point with band edges for the step to the valence-band top (6 atoms, 400 k-points): 8 s on 16 vCPUs (Intel Xeon).", "Its runs, timed or not, include those on the perfect crystal, and the semilocal search for the defect's structures."]}}